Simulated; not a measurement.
{"formula": "BaInN", "space_group": "C2/m", "property": "plasma frequency and Fermi velocity", "method": {"name": "r²SCAN+rVV10", "program": "The DFT code and BoltzTraP2 26.3.1", "known_error": "In our tests on 28 metals, its plasma frequencies missed the measured ones by 13% in the median and were mostly too high, most of all in the magnets Fe and FeSn, at 1.7 and 2.6 times the measured."}, "notes": ["BoltzTraP2 interpolated the bands from 516 irreducible k-points. The sums over the Fermi surface are at 300 K, without spin–orbit coupling. The plasma frequency is Drude's, unscreened. All electrons are taken to have one mean free path λ, which isn't calculated. Correlations that make electrons heavier are left out.", "These are the figures of the magnetic order that is given, and can change much with that order."], "caution": "The crystal's structure or ground state is in some doubt; see the notes after the results.", "values": {"plasma_frequency_eV": 2.02, "rms_fermi_velocity_1e5_m_per_s": 4.03, "resistivity_times_mean_free_path_1e-16_ohm_m2": 51.8, "lowest_plasma_frequency_eV": 1.09, "highest_plasma_frequency_eV": 2.39, "resistivity_times_mean_free_path_along_best_axis_1e-16_ohm_m2": 36.7, "resistivity_times_mean_free_path_along_worst_axis_1e-16_ohm_m2": 138}, "structure": {"cell": {"a": 8.348, "b": 4.661, "c": 8.528, "beta": 106.39}, "sites": [["Ba", "4i", 0.0906, 0, 0.3167], ["In", "4i", 0.3316, 0, 0.9843], ["N", "4i", 0.4243, 0, 0.4694]], "relaxed_in": "r²SCAN+rVV10", "starting_structure": "a calculated one from the Alexandria database"}, "ground_state": {"method": "r²SCAN+rVV10", "program": "dft", "energy_above_hull_meV_per_atom": 82, "magnetic_order": "antiferromagnetic"}, "notes_on_the_results": {"notes": ["The plasma frequency is 2.39 eV along a, 2.30 along b and 1.09 normal to the ab plane, with a root mean square of 2.02. On their own k-mesh, these sums have 0.25 states per eV and atom at the Fermi level.", "The resistivity times λ is 36.7 × 10⁻¹⁶ Ω m² along a, 42.6 along b and 138 normal to the ab plane, with a harmonic mean of 51.8.", "The remaining notes are on the crystal's structure and ground state.", "Only some starts reach its moments, and DFT often gives such a metal moments that the real one lacks, so this one's may not be real."]}, "run_times": {"this_property": ["r²SCAN+rVV10 single point with band energies, 5 runs (12 atoms, 288 k-points, spin-polarised): from 27 s (bands at 69 k-points) to 69 s (bands at 320 k-points) on 16 vCPUs (AMD EPYC), summing to 3.8 min.", "BoltzTraP2, band interpolation and Boltzmann transport, 3 runs (12 atoms, 12 bands): from 3 s (69 irreducible k-points) to 4 s (516 irreducible k-points) on 4 vCPUs (Intel Xeon), summing to 10 s.", "Together these used 61 vCPU-minutes."]}}